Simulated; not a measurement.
{"formula": "TlCl2", "space_group": "I4_1/a", "property": "orbital make-up of the electronic states", "method": {"name": "r²SCAN+rVV10, with Löwdin's projections of the states", "program": "our DFT code", "known_error": "In our tests on 61 crystals, our DFT code and VASP agreed within 0.05 eV on a centre and 1 point on a share nine times in ten, but another choice of orbitals often changes a share by 10 to 60% of itself, and typically moves a centre by 0.1 eV, or by 0.3 for an early metal's d and 0.7 for a metal's p."}, "notes": ["Our DFT code projects the states on free atoms' orbitals, made orthogonal by Löwdin's method, and our own script averages over energy, so counts and shares are approximate.", "A shell's centre is the mean energy of the middle 80% of its filled states, over all its element's atoms, and its marks are the means around their 10% and 90% points. Its count includes its share of the bonds, so a formally empty shell has one too.", "Energies are from the valence-band top, and states are counted down to −17 eV. A shell may have gaps between its marks, so its centre is a mean and needn't be a level. Weight in a distant band can pull a mark far out, and the centre too.", "The shares of the highest filled and the lowest empty state are means over any states that are degenerate with them. Those within 0.3 eV can differ, since a flatter band nearby can outweigh that state.", "The rest of the states lies in shells that aren't named, such as most elements' outer s, or in no orbital, as between the atoms.", "These states are calculated without spin–orbit coupling, which would split Tl 6p.", "The remaining notes are on the crystal's structure and ground state.", "The gap of a halide in r²SCAN+rVV10 is typically 25 to 35% too narrow, by our tests."], "values": {"filled_shells": {"Tl 6s": {"electrons_per_atom": 1.5, "centre_eV": -3.61, "lower_mark_eV": -7.8, "upper_mark_eV": -0.1}, "Tl 6p": {"electrons_per_atom": 1.0, "centre_eV": null, "lower_mark_eV": null, "upper_mark_eV": -1.6}, "Cl 3p": {"electrons_per_atom": 5.4, "centre_eV": -1.65, "lower_mark_eV": -3.7, "upper_mark_eV": -0.7}}, "shares_within_0.3_eV_of_the_valence_band_top_percent": {"Cl 3p": 62, "Tl 6s": 35, "Tl 6p": 1, "the rest": 1}, "shares_within_0.3_eV_of_the_conduction_band_bottom_percent": {"Cl 3p": 44, "Tl 6s": 43, "Tl 6p": 7, "the rest": 6}, "shares_of_the_highest_filled_state_percent": {"Cl 3p": 60, "Tl 6s": 39, "the rest": 1}, "shares_of_the_lowest_empty_state_percent": {"Tl 6s": 42, "Cl 3p": 41, "Tl 6p": 10, "the rest": 7}}, "structure": {"origin_choice": 2, "cell": {"a": 6.975, "c": 15.058}, "sites": [["Tl", "4a", 0, 0.25, 0.125], ["Tl", "4b", 0, 0.25, 0.625], ["Cl", "16f", 0.1708, 0.0082, 0.2141]], "relaxed_in": "r²SCAN+rVV10", "starting_structure": "a calculated one from the Materials Project"}, "ground_state": {"method": "r²SCAN+rVV10", "program": "our DFT code", "energy_above_hull_meV_per_atom": 12, "magnetic_order": "none"}, "notes_on_the_results": {"notes": ["Part of Tl 6p lies far down, among the s bands, which pull its lower mark down to −14.4 eV, and can pull its centre too, which comes out at −5.72 eV, so neither is given as a value."]}, "run_times": {"this_property": ["Our DFT code, r²SCAN+rVV10 single point with density of states (12 atoms, 4×4×4 k-mesh, 9×9×9 k-mesh for the density of states): 23 s on 16 vCPUs (AMD EPYC)."]}}